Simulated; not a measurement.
{"formula": "C22H30MgN4O12", "space_group": "P-1", "property": "spin–orbit splittings at the band edges", "method": {"name": "r²SCAN with spin–orbit coupling", "program": "dft", "known_error": "In our tests on 11 semiconductors with no atom heavier than tellurium, r²SCAN's split-off energies were typically 5% under the measured ones (in Carrier and Wei, arXiv:cond-mat/0403409), while its gaps are usually too narrow, and its spin splittings have had only one test against measurement (Sakano et al., arXiv:1205.3005)."}, "notes": ["The bands, and so the gap, were made self-consistent with spin–orbit coupling, with no atom moved.", "The crystal has an inversion, which with time reversal keeps every level twofold, so no band's spins are split.", "Coordinates of k are in the reciprocal axes of the conventional cell.", "The remaining notes are on the crystal's structure and ground state.", "In a crystal of molecules, the gap in r²SCAN+rVV10 was typically 35 to 45% narrower than by G₀W₀ in our tests."], "structure": {"cell": {"a": 7.414, "b": 8.182, "c": 10.909, "alpha": 73.21, "beta": 76.49, "gamma": 81.15}, "sites": [["N", "2i", 0.3058, 0.5014, 0.4701], ["N", "2i", 0.3212, 0.5433, 0.9516], ["H", "2i", -0.0111, 0.7287, 0.5852], ["H", "2i", 0.0035, 0.1512, 0.7472], ["H", "2i", 0.0649, 0.485, 0.8374], ["H", "2i", 0.1358, 0.3629, 0.1606], ["H", "2i", 0.123, 0.5423, 0.2255], ["H", "2i", 0.1577, 0.876, 0.5146], ["H", "2i", 0.2057, 0.161, 0.7664], ["H", "2i", 0.2077, 0.6839, 0.6337], ["H", "2i", 0.292, 0.1733, 0.5138], ["H", "2i", 0.3255, 0.9197, 0.0827], ["H", "2i", 0.335, 0.1021, 0.9851], ["H", "2i", 0.3215, 0.4431, 0.5645], ["H", "2i", 0.36, 0.4162, 0.9841], ["H", "2i", 0.3864, 0.8749, 0.8584], ["H", "2i", 0.4371, -0.0065, 0.3599], ["Mg", "1a", 0, 0, 0], ["C", "2i", 0.0863, 0.4979, 0.1498], ["C", "2i", 0.1384, 0.7398, 0.5515], ["C", "2i", 0.168, 0.6119, 0.0207], ["C", "2i", 0.2088, 0.6568, 0.4411], ["C", "2i", 0.3713, 0.2296, 0.4174], ["C", "2i", 0.3903, 0.4052, 0.3797], ["C", "2i", 0.4247, 0.6227, 0.8285], ["C", "2i", 0.4524, 0.1298, 0.3319], ["C", "2i", 0.4476, 0.7974, 0.7916], ["C", "2i", 0.4594, 0.3362, 0.7821], ["C", "2i", 0.5046, 0.5194, 0.7429], ["O", "2i", 0.0957, 0.0962, 0.8009], ["O", "2i", 0.099, 0.7592, 0.9796], ["O", "2i", 0.1774, 0.7263, 0.3304], ["O", "2i", 0.2477, 0.0202, 0.0446], ["O", "2i", 0.3903, 0.2878, 0.7054], ["O", "2i", 0.4822, 0.2465, 0.8943]], "relaxed_in": "r²SCAN+rVV10", "starting_structure": "a measured one from the Crystallography Open Database"}, "values": {"r²SCAN_gap_without_the_coupling_eV": 3.77, "r²SCAN_gap_with_the_coupling_eV": 3.77, "valence_top_at": "near k = (0.17, 0.46, −0.04)", "conduction_bottom_at": "zone-boundary point k = (0.5, 0, 0)", "valence_spin_splitting_meV": 0, "valence_spin_splitting_coefficient_α_eV_Å": 0, "conduction_spin_splitting_meV": 0, "conduction_spin_splitting_coefficient_α_eV_Å": 0}, "ground_state": {"method": "r²SCAN+rVV10", "program": "dft", "energy_above_hull_meV_per_atom": 122, "magnetic_order": "none"}, "notes_on_the_results": {"notes": ["Without the coupling, neither edge is a threefold level that lies clear of the other bands, so no split-off energy is given."]}, "run_times": {"this_property": ["r²SCAN single point, 2 runs (69 atoms): 10 s (18 k-points) and 13 s (75 k-points) on 16 vCPUs.", "r²SCAN single point with band energies, 2 runs (69 atoms, 18 k-points): 19 s (bands at 74 k-points) and 41 s (bands at 52 k-points) on 16 vCPUs.", "r²SCAN+SOC single point with band energies (69 atoms, 18 k-points, with a search for the band edges over many further k-points): 57 s on 16 vCPUs (Intel Xeon).", "Together these used 37 vCPU-minutes."]}}